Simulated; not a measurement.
{"formula": "Fe4O5", "space_group": "Cmc2_1", "property": "relaxed structure and ground state", "method": {"name": "r²SCAN+rVV10", "program": "dft", "in_general": "The crystal is relaxed with density functional theory in a plane-wave PAW code, using r²SCAN+rVV10, with spin. That is r²SCAN, a meta-GGA functional, with the nonlocal rVV10 term for dispersion forces. DFT starts from a learned potential's guess (PET-MAD or PET-OMat) where that lies near the starting structure, and from the starting structure too where the guess goes far. A few collinear magnetic orders are tried wherever a moment survives, and the relaxation keeps the starting symmetry unless such an order lowers it. All this is at 0 K, for perfectly ordered crystals, without zero-point energy, spin–orbit coupling or a Hubbard U.", "caveats": ["In our tests, without rVV10, r²SCAN made most magnetic metals' net moments too large, a few by over half. A weak moment can be several times too large, and even a large one may not be real.", "The ground state's runs didn't search the filling of the open d or f shell, so a state of lower energy, perhaps with a gap, may have been missed."]}, "notes": ["In our tests, without rVV10, r²SCAN made most magnetic metals' net moments too large, a few by over half. A weak moment can be several times too large, and even a large one may not be real."], "structure": {"cell": {"a": 2.823, "b": 9.85, "c": 12.503}, "sites": [["Fe", "4a", 0, 0.0028, 0], ["Fe", "4a", 0, 0.2325, 0.1279], ["Fe", "4a", 0, 0.25, 0.8668], ["Fe", "4a", 0, 0.4894, 0.2516], ["O", "4a", 0, 0.1272, 0.2982], ["O", "4a", 0, 0.1541, 0.7106], ["O", "4a", 0, 0.3452, 0.0007], ["O", "4a", 0, 0.4001, 0.3988], ["O", "4a", 0, 0.4196, 0.6109]], "relaxed_in": "r²SCAN+rVV10", "starting_structure": "a measured one from the Crystallography Open Database", "before_relaxation": {"space_group": "Cmcm", "cell": {"a": 2.896, "b": 9.822, "c": 12.581}, "sites": [["Fe", "4a", 0, 0, 0], ["Fe", "4c", 0, 0.4925, 0.25], ["Fe", "8f", 0, 0.2657, 0.616], ["O", "4c", 0, 0.8236, 0.25], ["O", "8f", 0, 0.0894, 0.1423], ["O", "8f", 0, 0.354, 0.0374]]}}, "values": {"volume_Å3_per_atom": 9.66, "density_g_per_cm3": 5.8, "formation_energy_eV_per_atom": -1.552, "cohesive_energy_eV_per_atom": 5.32, "band_gap_eV": 0.0, "magnetic_order": "antiferromagnetic", "net_spin_moment_μB_per_formula_unit": 0.0, "largest_atomic_spin_moment_μB": 3.62}, "measured": ["Measured at an unlisted temperature, in space group Cmcm: a = 2.896 Å, b = 9.822 Å and c = 12.581 Å (Guignard and Crichton, Mineralogical Magazine 78, 361, 2014; COD 9017651). The relaxed volume is 2.9% smaller. The relaxed crystal is less symmetric than the measured one: its cell's shape differs by strains of up to 1.6%, and its atoms are displaced by up to 0.22 Å."], "notes_on_the_results": {"notes": ["Relaxed Fe₄O₅: space group Cmc2_1, 18 atoms in the primitive cell, 9.66 Å³ per atom, 5.80 g/cm³", "The crystal began in space group Cmcm with 18 atoms in the primitive cell, and lost some of that symmetry.", "Neighbours: Fe1 has 7 O (2 at 2.10, 4 at 2.12 and 1 at 2.83 Å) and 3 Fe (1 at 2.77 and 2 at 2.82 Å) [FeO₆ trigonal prism; 1 more O at 3.05 Å]. Fe2 has 6 O (5 at 1.94 to 2.08 and 1 at 2.37 Å) and 3 Fe (1 at 2.77 and 2 at 2.82 Å) [FeO₆ octahedron, uneven bonds, angles 77 to 109°]. Fe3 and Fe4 have 6 O at 1.92 to 2.17 Å [FeO₆ octahedron, uneven bonds, angles 82 to 100°]. O1 has 6 Fe (4 at 2.04 to 2.05, 1 at 2.37 and 1 at 2.83 Å). O2, O4 and O5 have 5 Fe at 1.97 to 2.17 Å. O3 has 4 Fe (1 at 1.92, 1 at 1.94 and 2 at 2.10 Å).", "Formation energy: −1.552 eV per atom, from ferromagnetic bcc Fe (space group Im-3m) and O₂ molecules.", "Magnetism: undecided, since the lowest states are too close to rank with confidence. One has a net moment of 4.4 μB per formula unit, and the results here are for another, which is antiferromagnetic, with no net moment. Spins are parallel out to 2.82 Å, and opposed in all of the Fe3–Fe4 pairs at 2.94 Å and in all of the Fe1–Fe3 pairs at 2.95 Å. The pairs that O bridges at over 140° are Fe–O–Fe at 3.96 Å (141°), all parallel; and Fe–O–Fe at 4.09 Å (152 to 171°), all opposed. The moments within atomic spheres, whose radii are about 0.4 of each atom's shortest bond and so grow with it, are Fe4 ±3.61, Fe1 ±3.62, Fe3 ±3.55, Fe2 ±3.53, O3 ±0.11, O4 ±0.06, O5 ±0.18, O2 ±0.04 μB.", "This is the lowest state found from 55 collinear starts. On the structure relaxed from parallel spins, rougher runs with fewer k-points give the states these energies in meV per Fe, by the share of Fe–Fe pairs that are opposed: none at 2.84 Å, all at 2.88 Å, none at 2.92 Å, half at 3.13 Å, all at 4.05 Å, all at 4.10 Å and 1/4 at 6.27 Å, −78; none at 2.84 Å, none at 2.88 Å, all at 2.92 Å, none at 3.13 Å, none at 4.05 Å, all at 4.10 Å and none at 6.27 Å, −76; this order (half at 2.84 Å, none at 2.88 Å, all at 2.92 Å, all at 3.13 Å, half at 4.05 Å, all at 4.10 Å and half at 6.27 Å), −72; half at 2.84 Å, none at 2.88 Å, all at 2.92 Å, all at 3.13 Å, half at 4.05 Å, all at 4.10 Å and 1/4 at 6.27 Å, −72; parallel, 0. With each relaxed and with the full k-points, this state lies 98 meV per Fe below parallel spins. The order that is lowest in the list ends 2.8 meV per Fe above this one. The list leaves out further states, from −70 up.", "Band gap (r²SCAN+rVV10): none, so it is a metal. Its electrons could fill whole bands, but these overlap the next by at least 1.07 eV. The density of states at the Fermi level, averaged over about 0.1 eV, is 0.26 per eV per atom."]}, "run_times": {"this_calculation": ["r²SCAN+rVV10 single point, 2 runs (18 atoms): 22 s (120 k-points, light settings) and 45 s (54 k-points, spin-polarised) on 4 vCPUs (Intel Xeon).", "r²SCAN+rVV10 single point, 62 runs (spin-polarised): from 6 s (18 atoms, 120 k-points, light settings) to 84 s (36 atoms, 90 k-points, light settings) on 16 vCPUs, summing to 19 min.", "r²SCAN+rVV10 relaxation, 7 runs (spin-polarised): from 20 s (18 atoms, 216 k-points, 6 steps) to 97 s (36 atoms, 108 k-points, 7 steps) on 16 vCPUs, summing to 5.8 min.", "r²SCAN+rVV10 single point with band energies (18 atoms, 576 k-points, bands at 341 k-points, spin-polarised): 2.8 min on 16 vCPUs (Intel Xeon).", "Together these used 7.3 vCPU-hours."]}}